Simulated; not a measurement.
{"formula": "C16H14O6Zn", "space_group": "P2_1", "property": "orbital make-up of the electronic states", "method": {"name": "r²SCAN+rVV10, with Löwdin's projections of the states", "program": "our DFT code", "known_error": "In our tests on 61 crystals, our DFT code and VASP agreed within 0.05 eV on a centre and 1 point on a share nine times in ten, but another choice of orbitals often changes a share by 10 to 60% of itself, and typically moves a centre by 0.1 eV, or by 0.3 for an early metal's d and 0.7 for a metal's p."}, "notes": ["Our DFT code projects the states on free atoms' orbitals, made orthogonal by Löwdin's method, and our own script averages over energy, so counts and shares are approximate.", "A shell's centre is the mean energy of the middle 80% of its filled states, over all its element's atoms, and its marks are the means around their 10% and 90% points. Its count includes its share of the bonds, so a formally empty shell has one too.", "In our tests against measurement (in arXiv:1505.05245 and arXiv:2007.11150), r²SCAN put the d states of Zn and Cd 1.6 to 3.2 eV too high.", "Energies are from the valence-band top, and states are counted down to −12 eV, or −17 for Zn 3d. A shell may have gaps between its marks, so its centre is a mean and needn't be a level. Weight in a distant band can pull a mark far out, and the centre too.", "The shares of the highest filled and the lowest empty state are means over any states that are degenerate with them. Those within 0.3 eV can differ, since a flatter band nearby can outweigh that state.", "The rest of the states lies in shells that aren't named, such as most elements' outer s, or in no orbital, as between the atoms. Most metals' empty p shells aren't projected on, so their neighbours' counts and shares take in part of that weight.", "The remaining notes are on the crystal's structure and ground state.", "The gap in r²SCAN+rVV10 is typically 20 to 30% too narrow, by our tests."], "caution": "Some of these results are doubtful; see the notes after them.", "structure": {"cell": {"a": 5.438, "b": 7.785, "c": 15.788, "beta": 97.69}, "sites": [["Zn", "2a", 0.0051, -0.007, 0.074], ["H", "2a", 0.0303, 0.3519, 0.5915], ["H", "2a", 0.1311, 0.8387, 0.5276], ["H", "2a", 0.2198, 0.6695, 0.2507], ["H", "2a", 0.2183, 0.1991, 0.9318], ["H", "2a", 0.1666, 0.1518, 0.3469], ["H", "2a", 0.2413, 0.7537, 0.8087], ["H", "2a", 0.2547, 0.3473, 0.7356], ["H", "2a", 0.3407, 0.8379, 0.6731], ["H", "2a", 0.3898, 0.3412, 0.8936], ["H", "2a", 0.3394, 0.2888, 0.0978], ["H", "2a", 0.4323, 0.6727, 0.3969], ["H", "2a", 0.3468, 0.3835, 0.2003], ["H", "2a", 0.3846, 0.1558, 0.492], ["H", "2a", 0.373, 0.514, 0.1094], ["C", "2a", 0.0497, 0.9126, 0.5749], ["C", "2a", 0.0727, 0.0044, 0.7211], ["C", "2a", 0.1706, 0.9108, 0.6581], ["C", "2a", 0.1446, 0.5988, 0.3005], ["C", "2a", 0.1708, 0.5048, 0.4484], ["C", "2a", 0.2014, 0.8557, 0.9318], ["C", "2a", 0.2063, 0.4182, 0.6032], ["C", "2a", 0.2635, 0.5984, 0.3835], ["C", "2a", 0.2978, 0.8688, 0.8457], ["C", "2a", 0.3027, 0.5036, 0.5364], ["C", "2a", 0.2934, 0.9892, 0.2105], ["C", "2a", 0.3324, 0.4153, 0.6855], ["C", "2a", 0.3429, 0.0865, 0.3612], ["C", "2a", 0.4395, 0.9986, 0.2959], ["C", "2a", 0.4223, 0.3904, 0.1399], ["C", "2a", 0.4685, 0.0881, 0.4433], ["O", "2a", 0.0871, 0.0683, 0.197], ["O", "2a", 0.1596, 0.9965, 0.9679], ["O", "2a", 0.1749, 0.7126, 0.9654], ["O", "2a", 0.1803, 0.0172, 0.8036], ["O", "2a", 0.2584, 0.3222, 0.9302], ["O", "2a", 0.3641, 0.9013, 0.1506]], "relaxed_in": "r²SCAN+rVV10", "starting_structure": "a measured one from the Crystallography Open Database"}, "values": {"filled_shells": {"Zn 3d": {"electrons_per_atom": 10.0, "centre_eV": -4.99, "lower_mark_eV": -6.7, "upper_mark_eV": -3.3}, "H 1s": {"electrons_per_atom": 0.7, "centre_eV": -6.03, "lower_mark_eV": -10.3, "upper_mark_eV": -3.1}, "C 2p": {"electrons_per_atom": 2.7, "centre_eV": -5.08, "lower_mark_eV": -9.7, "upper_mark_eV": -1.3}, "O 2p": {"electrons_per_atom": 4.8, "centre_eV": -4.35, "lower_mark_eV": -8.6, "upper_mark_eV": -1.5}}, "shares_within_0.3_eV_of_the_valence_band_top_percent": {"C 2p": 77, "O 2p": 21, "the rest": 2}, "shares_within_0.3_eV_of_the_conduction_band_bottom_percent": {"C 2p": 83, "O 2p": 13, "the rest": 4}, "shares_of_the_highest_filled_state_percent": {"C 2p": 77, "O 2p": 21, "the rest": 2}, "shares_of_the_lowest_empty_state_percent": {"C 2p": 83, "O 2p": 12, "the rest": 5}}, "ground_state": {"method": "r²SCAN+rVV10", "program": "our DFT code", "energy_above_hull_meV_per_atom": 160, "magnetic_order": "none"}, "notes_on_the_results": {"notes": ["What a shell has below the lowest energy that is counted, as in the 2s bands of N, O and F, is left out, so its count can be short. That limit may run through a band here, so the marks and centres of H 1s may depend on it.", "The remaining notes are on the crystal's structure and ground state.", "Its volume ends 6% smaller than in the measured structure from which it began. The calculation leaves out thermal and zero-point expansion."]}, "run_times": {"this_property": ["Our DFT code, r²SCAN+rVV10 single point with density of states (74 atoms, 60 k-points, 308-point k-mesh for the density of states): 3.4 min on 16 vCPUs (AMD EPYC)."]}}